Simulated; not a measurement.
{"formula": "Mn2Pd4GaSb", "space_group": "R-3m", "property": "orbital make-up of the electronic states", "method": {"name": "r²SCAN, with Löwdin's projections of the states", "program": "our DFT code", "known_error": "In our tests on 61 crystals, our DFT code and VASP agreed within 0.05 eV on a centre and 1 point on a share nine times in ten, but another choice of orbitals often changes a share by 10 to 60% of itself, and typically moves a centre by 0.1 eV, or by 0.3 for an early metal's d and 0.7 for a metal's p."}, "notes": ["Our DFT code projects the states on free atoms' orbitals, made orthogonal by Löwdin's method, and our own script averages over energy, so counts and shares are approximate.", "A shell's centre is the mean energy of the middle 80% of its filled states, over all its element's atoms, and its marks are the means around their 10% and 90% points. Its count includes its share of the bonds, so a formally empty shell has one too.", "Energies are from the Fermi level, and states are counted down to −12 eV, or −17 for Ga 4s, Ga 4p, Sb 5s and Sb 5p. A shell may have gaps between its marks, so its centre is a mean and needn't be a level. Weight in a distant band can pull a mark far out, and the centre too.", "Densities of states are of both spins, and are converged to about 5%, except beside narrow peaks and in dips. Those at the Fermi level are averaged over about 0.1 eV, so beside a steep edge they take in its tail.", "The rest of the states lies in shells that aren't named, such as most elements' outer s, or in no orbital, as between the atoms. Most metals' empty p shells aren't projected on, so their neighbours' counts and shares take in part of that weight.", "These states are calculated without spin–orbit coupling, which would split Sb 5p.", "The remaining notes are on the crystal's structure and ground state.", "r²SCAN can give a metal moments that are too large, or that the real one lacks, and can choose the wrong order."], "structure": {"cell": {"a": 4.445, "c": 21.975}, "sites": [["Mn", "6c", 0, 0, 0.2513], ["Pd", "6c", 0, 0, 0.1178], ["Pd", "6c", 0, 0, 0.371], ["Ga", "3a", 0, 0, 0], ["Sb", "3b", 0, 0, 0.5]], "relaxed_in": "r²SCAN", "starting_structure": "a calculated one, made by putting other elements into a structure from the Materials Project or the Crystallography Open Database and relaxing it with the learned potential PET-OMat"}, "values": {"filled_shells": {"Mn 3d": {"electrons_per_atom": 5.5, "centre_eV": -3.47, "lower_mark_eV": -5.1, "upper_mark_eV": -1.8}, "Pd 4d": {"electrons_per_atom": 9.4, "centre_eV": -3.57, "lower_mark_eV": -5.4, "upper_mark_eV": -1.8}, "Ga 4s": {"electrons_per_atom": 1.2, "centre_eV": -7.4, "lower_mark_eV": -8.8, "upper_mark_eV": -2.2}, "Ga 4p": {"electrons_per_atom": 2.5, "centre_eV": -3.73, "lower_mark_eV": -6.2, "upper_mark_eV": -0.6}, "Sb 5s": {"electrons_per_atom": 1.6, "centre_eV": -10.39, "lower_mark_eV": -11.6, "upper_mark_eV": -2.9}, "Sb 5p": {"electrons_per_atom": 3.7, "centre_eV": -4.37, "lower_mark_eV": -6.6, "upper_mark_eV": -0.8}}, "states_at_the_fermi_level_per_eV_per_atom": 0.38, "mean_states_per_eV_per_atom_in_ranges_from_the_fermi_level": {"−1.5 to 0 eV": 0.44, "−0.3 to 0 eV": 0.35, "0 to 0.3 eV": 0.4, "0 to 1.5 eV": 0.39}, "shares_at_the_fermi_level_percent": {"Pd 4d": 31, "Ga 4p": 19, "Mn 3d": 17, "Sb 5p": 12, "Sb 5s": 3, "Ga 4s": 2, "the rest": 16}, "states_at_the_fermi_level_per_eV_per_atom_of_its_element": {"Mn 3d": 0.26, "Pd 4d": 0.24, "Ga 4s": 0.067, "Ga 4p": 0.57, "Sb 5s": 0.1, "Sb 5p": 0.36}}, "ground_state": {"method": "r²SCAN", "program": "our DFT code", "energy_above_hull_meV_per_atom": 44, "magnetic_order": "ferromagnetic"}, "notes_on_the_results": {"notes": ["Within 1.5 eV of the Fermi level the density of states, per eV and atom and averaged over about 0.1 eV, is highest (0.65) at −1.10 eV. Within 1.5 eV of the Fermi level it is lowest (0.22) at the lower end of that range."]}, "run_times": {"this_property": ["Our DFT code, r²SCAN single point with density of states (8 atoms, 9×9×9 k-mesh, 17×17×17 k-mesh for the density of states, spin-polarised): 58 s on 16 vCPUs (AMD EPYC)."]}}